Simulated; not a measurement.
{"formula": "Sr2Ag12Al5", "space_group": "R-3m", "property": "plasma frequency and Fermi velocity", "method": {"name": "r²SCAN", "program": "The DFT code and BoltzTraP2 26.3.1", "known_error": "In our tests on 28 metals, its plasma frequencies missed the measured ones by 13% in the median and were mostly too high, most of all in the magnets Fe and FeSn, at 1.7 and 2.6 times the measured."}, "notes": ["BoltzTraP2 interpolated the bands from 3560 irreducible k-points. The sums over the Fermi surface are at 300 K, without spin–orbit coupling. The plasma frequency is Drude's, unscreened. All electrons are taken to have one mean free path λ, which isn't calculated. Correlations that make electrons heavier are left out."], "structure": {"cell": {"a": 9.49, "c": 14.047}, "sites": [["Sr", "6c", 0, 0, 0.3485], ["Ag", "18f", 0.2959, 0, 0], ["Ag", "18h", 0.1579, 0.8421, 0.1825], ["Al", "6c", 0, 0, 0.0948], ["Al", "9d", 0.5, 0, 0.5]], "relaxed_in": "r²SCAN", "starting_structure": "a calculated one from the Alexandria database"}, "values": {"plasma_frequency_eV": 4.05, "rms_fermi_velocity_1e5_m_per_s": 6.81, "resistivity_times_mean_free_path_1e-16_ohm_m2": 21.9, "lowest_plasma_frequency_eV": 3.92, "highest_plasma_frequency_eV": 4.3, "resistivity_times_mean_free_path_along_best_axis_1e-16_ohm_m2": 20.4, "resistivity_times_mean_free_path_along_worst_axis_1e-16_ohm_m2": 22.7}, "ground_state": {"method": "r²SCAN", "program": "dft", "energy_above_hull_meV_per_atom": 18, "magnetic_order": "none"}, "notes_on_the_results": {"notes": ["The plasma frequency is 3.92 eV in the ab plane and 4.30 along c, with a root mean square of 4.05. On their own k-mesh, these sums have 0.26 states per eV and atom at the Fermi level.", "The resistivity times λ is 22.7 × 10⁻¹⁶ Ω m² in the ab plane and 20.4 along c, with a harmonic mean of 21.9."]}, "run_times": {"this_property": ["r²SCAN single point with band energies, 16 runs (19 atoms, 175 k-points): from 16 s (bands at 85 k-points) to 2.6 min (bands at 712 k-points) on 16 vCPUs, summing to 17 min.", "BoltzTraP2, band interpolation and Boltzmann transport, 5 runs (19 atoms, 7 bands): from 4 s (182 irreducible k-points) to 19 s (1,243 irreducible k-points) on 4 vCPUs (AMD EPYC), summing to 41 s.", "BoltzTraP2, band interpolation and Boltzmann transport (19 atoms, 7 bands, 3,560 irreducible k-points): 52 s on 32 vCPUs (Intel Xeon).", "Together these used 5.1 vCPU-hours."]}}